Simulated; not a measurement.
{"formula": "In5Sn4Bi2", "space_group": "C2/m", "property": "plasma frequency and Fermi velocity", "method": {"name": "r²SCAN", "program": "The DFT code and BoltzTraP2 26.3.1", "known_error": "In our tests on 28 metals, its plasma frequencies missed the measured ones by 13% in the median and were mostly too high, most of all in the magnets Fe and FeSn, at 1.7 and 2.6 times the measured."}, "notes": ["BoltzTraP2 interpolated the bands from 12172 irreducible k-points. The sums over the Fermi surface are at 300 K, without spin–orbit coupling. The plasma frequency is Drude's, unscreened. All electrons are taken to have one mean free path λ, which isn't calculated. Correlations that make electrons heavier are left out.", "The remaining notes are on the crystal's structure and ground state.", "r²SCAN puts grey tin, the reference for Sn, about 0.1 eV per atom too far below white tin, the metal (against the real difference in Mehl et al., arXiv:2010.07168). So a metal's formation energy can be about 0.1 eV too high for each Sn atom, as our fit to measured intermetallics also finds, with a wide scatter. That changes its energy above the hull only where elemental Sn is a competing phase."], "structure": {"cell": {"a": 24.264, "b": 3.247, "c": 9.279, "beta": 121.33}, "sites": [["In", "2a", 0, 0, 0], ["In", "4i", 0.2616, 0, 0.1658], ["In", "4i", 0.3651, 0, 0.8787], ["Sn", "4i", 0.1896, 0, 0.4821], ["Sn", "4i", 0.4497, 0, 0.6458], ["Bi", "4i", 0.4077, 0, 0.2662]], "relaxed_in": "r²SCAN", "starting_structure": "a calculated one from the Alexandria database"}, "values": {"plasma_frequency_eV": 6.34, "rms_fermi_velocity_1e5_m_per_s": 9.68, "resistivity_times_mean_free_path_1e-16_ohm_m2": 12.8, "lowest_plasma_frequency_eV": 5.27, "highest_plasma_frequency_eV": 7.31, "resistivity_times_mean_free_path_along_best_axis_1e-16_ohm_m2": 10.1, "resistivity_times_mean_free_path_along_worst_axis_1e-16_ohm_m2": 17.6}, "ground_state": {"method": "r²SCAN", "program": "dft", "energy_above_hull_meV_per_atom": 122, "magnetic_order": "none"}, "notes_on_the_results": {"notes": ["The plasma frequency is 7.31 eV along b, 6.29 at 12° from c and 5.27 at 12° from the normal to the bc plane, with a root mean square of 6.34. On their own k-mesh, these sums have 0.47 states per eV and atom at the Fermi level.", "The resistivity times λ is 10.1 × 10⁻¹⁶ Ω m² along b, 12.8 at 11° from c and 17.6 at 11° from the normal to the bc plane, with a harmonic mean of 12.8."]}, "run_times": {"this_property": ["r²SCAN single point with band energies, 19 runs (11 atoms, 160 k-points): from 17 s (bands at 88 k-points) to 1.9 min (bands at 1,739 k-points) on 16 vCPUs, summing to 20 min.", "BoltzTraP2, band interpolation and Boltzmann transport, 4 runs (11 atoms, 10 bands): from 10 s (88 irreducible k-points) to 19 s (1,472 irreducible k-points) on 4 vCPUs (AMD EPYC), summing to 58 s.", "BoltzTraP2, band interpolation and Boltzmann transport, 2 runs (11 atoms, 10 bands): 49 s (4,243 irreducible k-points) and 7.3 min (12,172 irreducible k-points) on 32 vCPUs.", "Together these used 9.7 vCPU-hours."]}}